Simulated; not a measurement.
{"formula": "BaAu2GeTe2Se2", "space_group": "C2", "property": "Mössbauer parameters", "of": {"nucleus": "197Au"}, "method": {"name": "r²SCAN+rVV10", "program": "dft", "known_error": "Those of linear gold(I) were 11 to 38% too small, and those of square-planar gold(III) up to 1.9 mm/s off, most of all where the measured one is near zero."}, "notes": ["Spin–orbit coupling is left out, which can move the gradients at and beside Au and Te. In our tests it moved some heavy elements' by next to nothing, and Bi's in Bi₂Se₃ by over half.", "The remaining notes are on the crystal's structure and ground state.", "Without spin–orbit coupling, a narrow gap in r²SCAN+rVV10 of a compound of Sb, Te, Hg or Tl can be too wide as well as too narrow."], "values": {"sites": {"Au1": {"isomer_shift_mm_per_s": null, "quadrupole_splitting_mm_per_s": -3.63, "Vzz_1e21_V_per_m2": -34.1, "asymmetry": 0.12, "Vzz_axis": "towards a neighbouring Se"}, "Au2": {"isomer_shift_mm_per_s": null, "quadrupole_splitting_mm_per_s": -4.1, "Vzz_1e21_V_per_m2": -38.5, "asymmetry": 0.17, "Vzz_axis": "towards a neighbouring Te"}}}, "structure": {"cell": {"a": 10.39, "b": 8.583, "c": 6.995, "beta": 129.26}, "sites": [["Ba", "2a", 0, 0, 0], ["Au", "2b", 0, 0.3352, 0.5], ["Au", "2b", 0, 0.6757, 0.5], ["Ge", "2a", 0, 0.4833, 0], ["Te", "4c", 0.193, 0.6616, 0.3841], ["Se", "4c", 0.1696, 0.3262, 0.9554]], "relaxed_in": "r²SCAN+rVV10", "starting_structure": "a calculated one from the Open Quantum Materials Database"}, "ground_state": {"method": "r²SCAN+rVV10", "program": "dft", "energy_above_hull_meV_per_atom": 83, "magnetic_order": "none"}, "notes_on_the_results": {"notes": ["The parameters are for atoms at rest. Velocities are for the γ ray of 77.3 keV. The splitting has the sign of eQVzz, for the ground level's tabulated quadrupole moment Q of +547 mb (Stone, IAEA, INDC(NDS)-0833, 2021). A site's number counts its element's sites in the structure's order.", "At Au1 the isomer shift comes out as +1.11 mm/s.", "At Au2 the isomer shift comes out as +2.09 mm/s.", "By Löwdin's projections in the DFT code, Au1's d orbitals hold 9.73 electrons, and dxy + dx²−y² − (dxz + dyz)/2 − dz² is +0.16, with z along the axis of Vzz; Au2's d orbitals hold 9.76 electrons, and dxy + dx²−y² − (dxz + dyz)/2 − dz² is +0.15, with z along the axis of Vzz. These counts move charge from anions to cations, so they compare only between sites with like neighbours, and to about 0.03 electron. A positive imbalance makes Vzz more positive, but uneven p orbitals, which aren't counted, often outweigh it.", "The isomer shift is against a source in Pt, from the density at the nucleus by a straight line that is fitted to the measured shifts of 12 sites. It misses those by nearly a fifth of their range, so the shift isn't given as a value."]}, "run_times": {"this_property": ["r²SCAN+rVV10 single point with electric field gradients (8 atoms, 180 k-points): 57 s on 4 vCPUs (Intel Xeon).", "r²SCAN+rVV10 single point (8 atoms, 180 k-points): 68 s on 4 vCPUs (AMD EPYC).", "Together these used 8.3 vCPU-minutes."]}}